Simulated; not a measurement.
{"formula": "Hg3AsS4Br", "space_group": "P6_3mc", "property": "dielectric response", "method": {"name": "r²SCAN perturbation theory, at 0 K", "program": "dft", "known_error": "In our tests against measurements, in r²SCAN, electronic permittivities of main-group and closed-shell compounds were typically 4% too high (65 crystals), and static ones under 20 were 4% off (85, mostly measured at room temperature)."}, "notes": ["The indices and the reflectance, at normal incidence, hold well below the gap and above the vibrations, and the polarisability is by Clausius and Mossotti's relation. A single permittivity is a mean over directions, and the single index and the reflectance follow from the mean electronic permittivity. The principal indices are listed lowest first, and the birefringence is their spread.", "Tensors have x along a and y in the plane of a and b, and a Born tensor is that of the atom at its site's listed position, with a row for each direction of the field. An element's sites are numbered in the structure's order.", "The listed frequencies are harmonic, at Γ and transverse, with each degenerate set given once. Stability away from Γ wasn't calculated.", "The static permittivity is for a cell that keeps its shape, so it leaves out any part from a piezoelectric strain.", "The values leave out spin–orbit coupling.", "The remaining notes are on the crystal's structure and ground state.", "The gap in r²SCAN is typically 20 to 30% too narrow, by our tests."], "caution": "Some of these results are doubtful; see the notes after them.", "values": {"static_permittivity": 15.8, "electronic_permittivity": 6.56, "ionic_permittivity": 9.21, "refractive_index": 2.56, "principal_refractive_indices": [2.196, 2.727, 2.727], "birefringence": 0.531, "reflectance_below_the_gap": 0.192, "electronic_polarisability_Å3_per_formula_unit": 36.4, "static_permittivity_tensor": [[19.0, 0, 0], [0, 19.0, 0], [0, 0, 9.27]], "electronic_permittivity_tensor": [[7.44, 0, 0], [0, 7.44, 0], [0, 0, 4.82]], "born_charges_e": [{"site": "Hg", "mean": 2.45, "tensor": [[2.78, 0.11, -0.37], [0.11, 2.91, 0.21], [0.12, -0.07, 1.67]]}, {"site": "As", "mean": 1.91, "tensor": [[2.68, 0, 0], [0, 2.68, 0], [0, 0, 0.36]]}, {"site": "S1", "mean": -1.84, "tensor": [[-2.22, 0, 0], [0, -2.22, 0], [0, 0, -1.09]]}, {"site": "S2", "mean": -1.86, "tensor": [[-2.72, 0.46, 0.39], [0.46, -2.19, -0.22], [-0.11, 0.06, -0.65]]}, {"site": "Br", "mean": -1.86, "tensor": [[-1.63, 0, 0], [0, -1.63, 0], [0, 0, -2.33]]}], "infrared_active_frequencies_cm-1": [26, 55, 66, 67, 88, 90, 100, 198, 255, 259, 277, 278, 316, 382], "permittivity_that_each_adds": [2.27, 0.0, 1.61, 1.07, 1.62, 0.07, 0.28, 1.47, 0.0, 0.38, 0.06, 0.01, 0.36, 0.0], "other_optical_frequencies_cm-1": [21, 24, 25, 32, 43, 53, 63, 81, 91, 93, 114, 197, 224, 225, 257, 259, 278, 280, 312, 383], "highest_polar_longitudinal_frequency_cm-1": 383}, "structure": {"cell": {"a": 7.505, "c": 9.626}, "sites": [["Hg", "6c", 0.496, 0.504, 0], ["As", "2a", 0, 0, 0.0128], ["S", "2b", "1/3", "2/3", 0.1328], ["S", "6c", 0.1492, 0.8508, 0.3874], ["Br", "2b", "1/3", "2/3", 0.7174]], "relaxed_in": "r²SCAN", "starting_structure": "a measured one from the Crystallography Open Database"}, "ground_state": {"method": "r²SCAN", "program": "dft", "energy_above_hull_meV_per_atom": 8, "magnetic_order": "none"}, "notes_on_the_results": {"notes": ["The k-mesh may be coarse for the vibrations. It wasn't refined further, since a small error in their forces would change the static permittivity by under 4%.", "Of the 9.21 that the ions add to the mean permittivity, 2.27 comes from the vibration at 26 cm⁻¹ (kinetic energy 97% Hg), 1.62 from that at 88 cm⁻¹ (44% As, 28% S and 25% Hg) and 1.61 from that at 66 cm⁻¹ (86% Br). The polar vibrations' mean frequency, weighted by what each adds and taken over inverse squares, is 47 cm⁻¹.", "The lowest optical vibration's kinetic energy is 94% Hg, and the highest one's 73% S and 27% As."]}, "run_times": {"this_property": ["r²SCAN DFPT Γ-point phonons, permittivity and Born charges with their ground state (18 atoms, 48 k-points, further k-points of its own for the field's response): 91 s on 16 vCPUs (AMD EPYC)."]}}